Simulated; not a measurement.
{"property": "core-level binding energies and their shifts (XPS)", "surface": "bare GaN(10-10)", "species": "MeOH (methanol), after a reaction on the surface. It is split into CH3O (bonded to the surface's Ga) and H (bonded to the surface's N). Within the adsorbate 1 O–H bond opened.", "structure_from": "r²SCAN+rVV10 in our DFT code relaxed it, after a search with a learned potential. That search was for the whole adsorbate and met this product on the way, so other products may lie lower, and the barrier to it wasn't calculated. In that functional it lies at -2.42 eV from the clean slab and the free adsorbate.", "series": ["Core levels of the products of the adsorption of water and the alcohols, ROH, on bare GaN(10-10), changing the group R", "Core levels of the products of the adsorption of MeOH on the bare nonpolar faces of hexagonal semiconductors, changing the compound", "Core levels of the products of the adsorption of MeOH on GaN(10-10), changing how the surface is ended"], "slab": "The slab was cut from the bulk crystal, with 4 bilayers and a bare, relaxed back. The lowest 2 are held. Here its cell has 48 Ga, 48 N, C, O and 4 H in all, on 0.99 nm², which makes 1.01 of the added species per nm².", "definition": "A binding energy is the energy that takes one electron out of that atom's core shell, with the other electrons relaxed and the nuclei held, as in the main line of an X-ray photoelectron spectrum (XPS). It counts from the clean face's vacuum level, with the substrate's own lines held where they are on the clean face, as spectra are aligned in practice. A measured spectrum counts from the sample's Fermi level, and so lies several eV lower, so it's the distances between the lines here, the substrate's included, that compare with one. A shift is this line less the other, so that a positive one is a higher binding energy. Its initial-state part is the change in the depth of the shell's Kohn–Sham level without a hole, and its final-state part is the rest, which is negative where the hole is better screened. Satellites, multiplets and vibrations are left out.", "method": "Plane-wave PAW DFT in VASP 6.6.1, in r²SCAN, HSE06 and PBEsol, all on that one structure, with a cutoff of 450 eV, real-space projectors, Gaussian smearing of 0.05 eV, the Γ point, and the Coulomb kernel cut off across the vacuum. The PAW files are Ga_d, N_GW, C, O and H. Each energy is the difference of two self-consistent total energies, with and without the hole (ΔSCF). The hole is spherical and has no spin, and the rest of the core is frozen. The runs have no spin. The electron leaves the slab. Our own classical correction turns the thin slab, with a hole in every cell, into a thick solid with one hole. It treats the hole as a charge in a layered dielectric (after Komsa and Pasquarello, Phys. Rev. Lett. 110, 095505, 2013), whose permittivity is the slab's own answer to a field in r²SCAN. With a hole the bands' fillings are held, with few or no empty bands, so VASP's warnings of too few bands and of their order are expected. The energy is minimised until a step gains under 3 meV, or for at most 16 steps (twice, if those still gain over 30), in PBEsol from the ground state's orbitals, and then in each other functional from the last one's. That aims at the state which grows out of the ground state, though where the hole pulls an empty level down, electrons can drift into it. Charges are Bader's, from critic2, and count the hole's own. They're only a rough guide to a shift, since a hole makes its atom's basin swell, and the border between two atoms of one element moves easily. So a species' gain of Bader electrons overstates what the hole draws from the slab, most of all where its atom is bonded to the surface. A bond here is a distance within about 0.4 Å of the sum of two covalent radii.", "scale": "The calculation gives only differences, so each functional is made to match one measured line of each element, which no shift depends on: O 1s at 539.9 eV in H2O gas (as given by Ozaki et al., 2016); C 1s at 290.84 eV in CH4 gas (as given by Wang and Chong, 2025); Ga 2p3/2 at 1116.4 eV from the Fermi level in gallium (as given by the X-Ray Data Booklet), with HSE06 made to match r²SCAN on GaMe3 gas instead; N 1s at 405.52 eV in NH3 gas (as given by Jana and Herbert, 2023). ", "known_errors": "Our lab check was on OH, water and small molecules on oxides, half of them on TiO₂. r²SCAN missed 14 measured shifts between two lines of one element in one sample by 0.30 eV on average, or 11% of their mean size (HSE06 by 0.31 eV and PBEsol by 0.29 eV), and by 1.1 at most, and had the right sign in 14 of the 14 of 0.2 eV or more. It missed 4 distances between lines of unlike elements by 0.34 eV on average, or 0.16% (HSE06 by 0.26 eV and PBEsol by 0.53 eV), and by 0.5 at most. That met our own marks. It had no case like this one, with such a species on this sort of substrate, so these values' errors may be larger. The scale of Ga is set in a metallic crystal, and carries over to other materials less well. On such scales r²SCAN's binding energies of gases were off from measurements by -0.1 to +0.1 eV for Sn, -1.2 to -0.3 eV for Ti, -1.1 to -0.3 eV for Cr, +0.3 to +0.4 eV for Fe and +0.2 to +0.9 eV for Co (at most 0.3%), and no other element was tested. A distance between such a line and another element's has that error too, and shifts between like compounds should be surer. On the molecules by which we chose the PAW files, r²SCAN's shifts differed on average from those of all-electron PySCF, whose whole core relaxes, by 0.03 eV for O (2%; 8 molecules; 0.05 eV in the final-state part alone), 0.05 eV for C (1%; 10 molecules; 0.03 eV in the final-state part alone), 0.04 eV for Ga (2%; 4 molecules; 0.29 eV in the final-state part alone) and 0.04 eV for N (1%; 8 molecules; 0.02 eV in the final-state part alone). In tests on a few insulators and semiconductors, a line moved by 0.03 eV on average and 0.16 at most with the holes twice as far apart, at the same coverage (21 holes, in PBEsol); by 0.03 eV on average and 0.10 at most with a thicker slab (9 holes, in PBEsol); by 0.01 eV on average and 0.08 at most with a finer k-mesh (15 holes, in PBEsol); by 0.03 eV on average and 0.13 at most with a cutoff of 600 eV and exact projectors (9 holes, in r²SCAN). Between our thin slabs of one compound, the distance of the substrate's own lines from each other varies by up to about 0.4 eV (0.7 in SrTiO₃). No shift of a surface species from a free molecule was checked against measurements, and such a one also has the error of the face's vacuum level. The lines are for this coverage, and include the field of the species in the other cells. In three PBEsol tests outside metals, a quarter of the coverage moved a line by 0.14 to 0.37 eV, or 14 to 27% of the species' change to the vacuum level. A line also depends on its structure: bonds 0.02 Å shorter moved one molecule's Hf 4f by 0.22 eV.", "substrate": {"about": "Its own lines are of a hole on one atom near the clean slab's middle, which is only 5 Å under its outermost atoms, moved by their initial-state shifts to the mean of that element's atoms there.", "binding_energy_eV": {"Ga 2p3/2": {"r²SCAN": 1121.56, "HSE06": 1121.52, "PBEsol": 1121.49}, "N 1s": {"r²SCAN": 401.79, "HSE06": 401.79, "PBEsol": 402.08}}, "electronic_permittivity_in_the_slab's_middle_in_r²SCAN": 5.9, "change_of_the_vacuum_level_from_the_clean_face's_in_r²SCAN_eV": 0.15}, "lines": [{"line": "O 1s", "atom": "O1", "which_is": "O in CH3O, bonded to C, and to Ga of the surface", "atoms_like_it_with_itself": 1, "bond_lengths_ang": {"C": [1.41], "surface Ga": [1.8]}, "height_over_the_clean_face's_outermost_heavy_atom_ang": 1.9, "binding_energy_eV": {"r²SCAN": 535.36, "HSE06": 535.29, "PBEsol": 535.53}, "shifts": [{"from": "free MeOH's O bonded to H and C", "eV": {"r²SCAN": -3.74, "HSE06": -3.81, "PBEsol": -3.65}, "initial-state_part_in_r²SCAN_eV": -0.94, "final-state_part_in_r²SCAN_eV": -2.8}], "in_r²SCAN": {"bader_charge_without_and_with_the_hole_e": [-1.22, -0.7], "species'_gain_of_bader_electrons_with_the_hole": 0.26, "correction_for_the_hole's_images_already_included_eV": 3.47}}, {"line": "C 1s", "atom": "C2", "which_is": "C in CH3O, bonded to 3 H and O", "atoms_like_it_with_itself": 1, "bond_lengths_ang": {"H": [1.09, 1.09, 1.1], "O": [1.41]}, "height_over_the_clean_face's_outermost_heavy_atom_ang": 2.6, "binding_energy_eV": {"r²SCAN": 290.25, "HSE06": 290.23, "PBEsol": 290.23}, "shifts": [{"from": "free MeOH's C bonded to 3 H and O", "eV": {"r²SCAN": -2.25, "HSE06": -2.29, "PBEsol": -2.25}, "initial-state_part_in_r²SCAN_eV": -0.54, "final-state_part_in_r²SCAN_eV": -1.71}], "in_r²SCAN": {"bader_charge_without_and_with_the_hole_e": [0.55, -0.57], "species'_gain_of_bader_electrons_with_the_hole": 0.16, "correction_for_the_hole's_images_already_included_eV": 3.68}}, {"line": "Ga 2p3/2", "atom": "Ga3", "which_is": "surface Ga bonded to 3 N, and to O of the species", "atoms_like_it_with_itself": 1, "bond_lengths_ang": {"N": [1.94, 1.95, 1.96], "species O": [1.8]}, "height_over_the_clean_face's_outermost_heavy_atom_ang": 0.1, "binding_energy_eV": {"r²SCAN": 1121.7, "HSE06": 1121.69, "PBEsol": 1121.6}, "shifts": [{"from": "the substrate's own line", "eV": {"r²SCAN": 0.13, "HSE06": 0.18, "PBEsol": 0.11}, "initial-state_part_in_r²SCAN_eV": -0.27, "final-state_part_in_r²SCAN_eV": 0.4}], "in_r²SCAN": {"bader_charge_without_and_with_the_hole_e": [1.71, 2.05], "correction_for_the_hole's_images_already_included_eV": 3.15}}, {"line": "N 1s", "atom": "N4", "which_is": "surface N bonded to H and 3 Ga", "atoms_like_it_with_itself": 1, "bond_lengths_ang": {"H": [1.02], "Ga": [1.93, 1.93, 1.96]}, "height_over_the_clean_face's_outermost_heavy_atom_ang": 0.0, "binding_energy_eV": {"r²SCAN": 402.56, "HSE06": 402.57, "PBEsol": 402.76}, "shifts": [{"from": "the substrate's own line", "eV": {"r²SCAN": 0.77, "HSE06": 0.79, "PBEsol": 0.68}, "initial-state_part_in_r²SCAN_eV": 0.01, "final-state_part_in_r²SCAN_eV": 0.76}], "in_r²SCAN": {"bader_charge_without_and_with_the_hole_e": [-1.51, -1.33], "correction_for_the_hole's_images_already_included_eV": 3.08}}], "agreement_of_the_functionals": {"shifts_whose_sign_they_agree_on": 4, "shifts_whose_sign_they_disagree_on": 0, "their_mean_span": "0.09 eV, or 5% of the shifts' mean size"}, "clean_face's_top_atoms'_binding_energies_in_r²SCAN_eV": ["N bonded to 3 Ga, 0.0 Å deep: 400.98", "Ga bonded to 3 N, 0.3 Å deep: 1122.21", "Ga bonded to 4 N, 0.8 Å deep: 1121.22", "N bonded to 4 Ga, 0.9 Å deep: 402.21"], "structure": {"about": "In Å, with z along the outward normal. The atoms with lines are numbered, and the rest of the species and the slab's nearest atoms follow.", "cell_ang": [[10.845, 0.0, 0.0], [-4.937, 9.095, 0.0], [0.0, 0.0, 23.0]], "atoms": ["O1 0.00 0.00 0.00", "C2 0.11 -1.21 0.72", "Ga3 -0.10 0.15 -1.79", "N4 -1.02 1.87 -1.90", "H 1.12 -1.62 0.69", "H -0.16 -1.01 1.76", "H -0.57 -1.99 0.34", "H -1.14 2.09 -0.91", "Ga -2.76 1.65 -2.72", "Ga 0.10 3.21 -2.72", "N -1.18 -1.15 -2.75", "N 1.58 0.36 -2.75", "N 1.43 -2.66 -1.90", "N -2.42 1.13 -4.59", "N 0.35 2.64 -4.59", "Ga -0.27 -2.86 -2.67", "Ga 2.53 -1.33 -2.66", "N 1.29 -5.72 -2.75", "N 4.08 -4.20 -2.75", "N 1.75 3.40 -1.85", "N -3.82 0.37 -1.86", "Ga 2.60 1.81 -2.10", "Ga -2.95 -1.21 -2.11", "N -1.35 -4.18 -1.86", "Ga -1.48 -0.57 -4.61", "Ga 1.28 0.92 -4.61", "Ga 2.28 -4.22 -2.15"]}, "run_times": ["the ground state of a slab in VASP, in PBEsol and then r²SCAN and then HSE06, with its answer to a field (102 atoms): 1,351 s on 16 vCPUs (AMD EPYC).", "a core hole of a slab in VASP, in PBEsol and then r²SCAN and then HSE06, 4 runs (102 atoms): 979 to 1,354 s each on 16 vCPUs (AMD EPYC)."]}